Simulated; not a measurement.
{"formula": "Sc2Nb4In3C3", "space_group": "C2/c", "property": "orbital make-up of the electronic states", "method": {"name": "r²SCAN, with Löwdin's projections of the states", "program": "our DFT code", "known_error": "In our tests on 61 crystals, our DFT code and VASP agreed within 0.05 eV on a centre and 1 point on a share nine times in ten, but another choice of orbitals often changes a share by 10 to 60% of itself, and typically moves a centre by 0.1 eV, or by 0.3 for an early metal's d and 0.7 for a metal's p."}, "notes": ["Our DFT code projects the states on free atoms' orbitals, made orthogonal by Löwdin's method, and our own script averages over energy, so counts and shares are approximate.", "A shell's centre is the mean energy of the middle 80% of its filled states, over all its element's atoms, and its marks are the means around their 10% and 90% points. Its count includes its share of the bonds, so a formally empty shell has one too.", "Energies are from the Fermi level, and states are counted down to −17 eV. A shell may have gaps between its marks, so its centre is a mean and needn't be a level. Weight in a distant band can pull a mark far out, and the centre too.", "Densities of states are of both spins, and are converged to about 5%, except beside narrow peaks and in dips. Those at the Fermi level are averaged over about 0.1 eV, so beside a steep edge they take in its tail.", "The rest of the states lies in shells that aren't named, such as most elements' outer s, or in no orbital, as between the atoms. Most metals' empty p shells aren't projected on, so their neighbours' counts and shares take in part of that weight.", "The d shell of Sc is wide enough to take in part of the neighbours' states, so its weight in the filled states and at the Fermi level can be too high.", "These states are calculated without spin–orbit coupling, which would split In 5p."], "values": {"filled_shells": {"Sc 3d": {"electrons_per_atom": 1.8, "centre_eV": -2.42, "lower_mark_eV": null, "upper_mark_eV": -0.5}, "Nb 4d": {"electrons_per_atom": 4.1, "centre_eV": -3.02, "lower_mark_eV": null, "upper_mark_eV": -0.8}, "In 5s": {"electrons_per_atom": 1.1, "centre_eV": -5.65, "lower_mark_eV": -8.4, "upper_mark_eV": -2.3}, "In 5p": {"electrons_per_atom": 2.2, "centre_eV": -2.86, "lower_mark_eV": null, "upper_mark_eV": -1.0}, "C 2p": {"electrons_per_atom": 3.2, "centre_eV": -4.07, "lower_mark_eV": -5.3, "upper_mark_eV": -2.7}}, "states_at_the_fermi_level_per_eV_per_atom": 0.45, "mean_states_per_eV_per_atom_in_ranges_from_the_fermi_level": {"−1.5 to 0 eV": 0.42, "−0.3 to 0 eV": 0.31, "0 to 0.3 eV": 0.5, "0 to 1.5 eV": 0.51}, "shares_at_the_fermi_level_percent": {"Nb 4d": 61, "Sc 3d": 20, "In 5p": 9, "C 2p": 3, "In 5s": 2, "the rest": 5}, "states_at_the_fermi_level_per_eV_per_atom_of_its_element": {"Sc 3d": 0.54, "Nb 4d": 0.83, "In 5s": 0.027, "In 5p": 0.16, "C 2p": 0.061}}, "structure": {"cell": {"a": 9.745, "b": 5.628, "c": 14.828, "beta": 102.77}, "sites": [["Sc", "8f", 0.0488, 0.0795, 0.9102], ["Nb", "8f", 0.1093, 0.4083, 0.0775], ["Nb", "8f", 0.228, 0.421, 0.4226], ["In", "4e", 0, 0.559, 0.25], ["In", "8f", 0.1798, 0.0964, 0.252], ["C", "4c", 0.25, 0.25, 0], ["C", "8f", 0.0857, 0.2568, 0.5]], "relaxed_in": "r²SCAN", "starting_structure": "a calculated one from the Open Quantum Materials Database"}, "ground_state": {"method": "r²SCAN", "program": "our DFT code", "energy_above_hull_meV_per_atom": 0, "magnetic_order": "none"}, "notes_on_the_results": {"notes": ["Part of Sc 3d lies far down, among the s bands, which pull its lower mark down to −7.2 eV, so that isn't given as a value.", "Part of Nb 4d lies far down, among the s bands, which pull its lower mark down to −7.4 eV, so that isn't given as a value.", "Part of In 5p lies far down, among the s bands, which pull its lower mark down to −7.0 eV, so that isn't given as a value.", "Within 1.5 eV of the Fermi level the density of states, per eV and atom and averaged over about 0.1 eV, is highest (0.79) at the lower end of that range. Within 1.5 eV of the Fermi level it is lowest (0.28) at −0.25 eV."]}, "run_times": {"this_property": ["Our DFT code, r²SCAN single point with density of states (24 atoms, 8×8×8 k-mesh, 14×14×14 k-mesh for the density of states): 12 min on 16 vCPUs (Intel Xeon)."]}}